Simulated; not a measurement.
{"fragment": "CH2CCH", "formula": "C3H3", "covered_by": "O*, 15 in the cell, or 13.0 a nm²", "face": "NiSi(111)", "about": "Part of a network of reactions for the thermal atomic layer deposition of NiSi on itself. The slab was cut from the crystal at rev-vdW-DF2's lattice (a = 5.156, b = 3.364, c = 5.600 Å), and is 8.2 Å thick, with its lowest 57% of atoms held and Ni and Si outermost. In rev-vdW-DF2 it had the lowest surface energy, by only 1 to 3%, of 39 endings of 9 low-index faces that aren't polar, each in its smallest cell, at chemical potentials midway between those of the film's equilibria with its two neighbouring solids. In rev-vdW-DF2's tests of this slab with Cl, CO and an adatom, a finer k-mesh than the energies' moved an energy of adsorption by up to 0.01 eV (0.8%), a wider cell (where the site was the same) by 0.009 eV (0.7%), and more held layers by 0.03 eV (2.3%), where the percentages are of those energies' mean size.", "method": "Plane-wave PAW DFT in our DFT code. rev-vdW-DF2 made the structures and vibrations, from starts that learned potentials proposed, and r²SCAN+rVV10, optB88-vdW and RPBE are single points on those structures. optB88-vdW is close kin to rev-vdW-DF2, so their agreement shows little. RPBE has no dispersion, so it binds large fragments too weakly, to the slab and to each other. A star marks what is adsorbed. Energies are electronic, with no zero-point energy unless they say so. PET-MAD ran with D3 dispersion. The slab is Ni42Si48, with its lowest 51 atoms held, in a cell of 1.16 nm² by 25 Å, with a dipole correction. Its k-mesh is 2×2 shifted for structures and 3×3 shifted for energies, which are extrapolated from a Gaussian smearing of 0.2 eV. Each energy had a search for lower electronic states. rev-vdW-DF2's also tested for a magnet, and the other methods have spin only where it found one. In a bond or a structure the slab's atoms are marked (s) and the layer's (l), and z is from the slab's highest atom under the layer alone. Atoms count as bonded within 1.22 times the sum of their covalent radii plus 0.1 Å, and hollows of different stacking aren't told apart. Wavenumbers are with the slab held still, so by the reduced mass the stretch of a bond to one of its atoms is too low, by up to about half where that atom is much the lighter. The layer is held still too, so the stretch of a heavy atom's bond to one of its light atoms can be several times too low. The layer's copies are spectators, and whatever the equation names is added to them. Every structure has that same count, which stay whole on the slab but are arranged anew, and its energy is taken against the layer alone, as its own search arranged it, which needn't be the lowest way. What is added can squeeze the spectators into the rest of a small cell, which can cost more than on a wide face at this coverage. Only a metal atom that is added, bare or in a complex, may bond to spectators, and not if one of its ligands is their like. Any other bond to one counts as another species, and so as another step. Whether such a layer would form, or last at a process's temperature, isn't tested here.", "the_layer_alone_in_rev-vdW-DF2": {"copies_by_their_bonds": {"O to 2 Si": 9, "O to 1 Ni and 2 Si": 3, "O to 2 Ni and 1 Si": 2, "O to 3 Si": 1}, "copies_under_a_slab_atom": 1, "it_rebuilds_the_face": "It moves atoms of the slab by up to about 1.6 Å."}, "known_errors": ["Against 9 binding energies of H, O and small molecules on Ru, Rh and Ir, derived from measurements, the mean absolute error was 0.33 eV (29% of the mean size) in rev-vdW-DF2, 0.49 (43%) in r²SCAN+rVV10, 0.33 (29%) in optB88-vdW and 0.29 (25%) in RPBE. In rev-vdW-DF2, all of them were too strong. RPBE's error is mostly that of NH₃ and two alkanes, which it binds too weakly or not at all. In rev-vdW-DF2, 7 differences between them of over 0.2 eV (0.61 on average) were 25% off, and 100% had the right sign. So rev-vdW-DF2 missed our pass mark (0.2 eV and 25%, with differences under 50% off and 85% right in sign). Trends between faces are barely tested. No measured case had a halogen, a precursor or a large ligand, or was on Mo or a compound.", "That check is of clean faces. Among spectators only two values were checked, water's binding among O on Ru and CO's barrier to burning among O on Rh (with 0.44 of a layer, against the measured 0.5), and the mean absolute error was 0.18 eV (20% of the mean size) in rev-vdW-DF2, 0.33 (37%) in r²SCAN+rVV10, 0.18 (21%) in optB88-vdW and 0.27 (30%) in RPBE. These are too few for a pass.", "A lower arrangement may exist. A fragment that is no step's reactant has seldom had such a start.", "Of 161 random states and tops on covered faces, a search twice as long from another seed found one lower by over 0.1 eV for 29 (18%), by 1.12 eV at most, and only a higher one for 25. It found one for 1 of the 2 that had none.", "In 14 random cases with no spin in the narrower cells, VASP's r²SCAN+rVV10 gave the saddles' heights over their two ends within 0.008 eV of this program's on average (1.0% of their mean size), and 0.04 eV at worst."], "search": "The learned potential PET-MAD relaxed 118 starts, and then 96 changes to the lowest. Some were set aside, as one of the slab's atoms left its site (28 starts); two spectators came within bonding distance (9 starts); it bonded to a spectator (7 starts); it broke up (1 start). Another learned potential relaxed the lowest again. DFT relaxed 4 of the proposed structures.", "reaction": "3 CH4(g) → CH2CCH* + 4.5 H2(g)", "its_energy_eV": {"covered": {"r²SCAN+rVV10": 3.16, "optB88-vdW": 3.28, "RPBE": 4.43, "signs": "agree"}, "clean": {"rev-vdW-DF2": 2.73, "r²SCAN+rVV10": 2.93, "optB88-vdW": 2.76, "RPBE": 3.69}}, "rise_from_the_clean_face_eV": {"r²SCAN+rVV10": 0.24, "optB88-vdW": 0.52, "RPBE": 0.74, "signs": "agree"}, "in_rev-vdW-DF2": {"bonded": "C to 1 Ni and 1 Si (×2); C to 1 Si", "bonded_on_the_clean_face": "C to 2 Si; C to 1 Ni and 1 Si; C to 1 Ni", "bonds_to_the_slab_Å": {"C1–Si(s)": [1.91], "C1–Ni(s)": [2.09], "C3–Si(s)": [1.86], "C3–Ni(s)": [2.11], "C4–Si(s)": [1.93]}, "own_bonds_Å": {"C1–H2": 1.1, "C1–C3": 1.4, "C3–C4": 1.5, "C4–H5": 1.1, "C4–H6": 1.1}, "bader_charge_e": -1.96, "bader_charges_e": {"C1": -0.78, "H2": 0.06, "C3": -0.73, "C4": -0.6, "H5": 0.04, "H6": 0.04}, "work_function_eV": {"the_layer_alone": 5.64, "with_it": 5.4}, "to_the_nearest_spectators_Å": ["C3–O(l) 2.69", "C4–O(l) 2.76", "C4–O(l) 2.81"], "structure_Å": "C1 0.00 0.00 0.84; H2 0.70 -0.28 1.64; C3 -0.16 1.37 0.56; C4 0.58 2.53 1.14; H5 -0.11 3.21 1.67; H6 1.40 2.25 1.82; Si(s) -0.60 -1.49 -0.20; Ni(s) 0.88 0.42 -1.01; Si(s) -1.21 1.73 -0.93; Si(s) 1.35 3.52 -0.32; O(l) -2.65 0.89 -0.31; O(l) 2.74 2.54 -0.57; O(l) 1.54 5.06 0.37"}, "doubts": ["Some of these results are doubtful; see the notes after them."], "notes_on_the_results": {"doubts": ["CH2CCH*, with the layer, moves an atom of the slab by about 2.04 Å, so it doesn't simply lie on the face as that was cut.", "In rev-vdW-DF2 2 of 4 starts of CH2CCH* didn't stay as they were. The lowest of those moved an atom of the surface by 2.2 Å, 0.21 eV above the given state."]}, "run_times": ["a search for a fragment's layers with the learned potential PET-MAD (111 atoms): 2,216 s on 16 vCPUs (AMD EPYC).", "anneals by molecular dynamics, and relaxations with a learned potential, and not DFT (105 atoms): 117 s on one shared H100.", "relaxations with a learned potential, and not DFT, 2 runs (105 to 111 atoms): 1 to 2 s each on one shared H100.", "rev-vdW-DF2 relaxation of a slab in our DFT code, 7 runs (105 to 111 atoms): 101 to 264 s each on 16 vCPUs (AMD EPYC, Intel Xeon).", "rev-vdW-DF2 single point on a slab in our DFT code, with a search for lower electronic states, 6 runs (105 to 111 atoms): 35 to 595 s each on 16 vCPUs (AMD EPYC, Intel Xeon).", "a search for a fragment's poses with the learned potential PET-MAD (96 atoms): 546 s on 16 vCPUs (AMD EPYC).", "a search for a fragment's poses among spectators with the learned potential PET-MAD (111 atoms): 1,511 s on 16 vCPUs (AMD EPYC).", "r²SCAN+rVV10 single point on a slab in our DFT code, with a search for lower electronic states, 3 runs (105 to 111 atoms): 152 to 313 s each on 16 vCPUs (AMD EPYC, Intel Xeon).", "optB88-vdW single point on a slab in our DFT code, with a search for lower electronic states, 3 runs (105 to 111 atoms): 51 to 164 s each on 16 vCPUs (AMD EPYC, Intel Xeon).", "RPBE single point on a slab in our DFT code, with a search for lower electronic states, 3 runs (105 to 111 atoms): 43 to 110 s each on 16 vCPUs (AMD EPYC, Intel Xeon).", "rev-vdW-DF2 force constants of an adsorbate by finite differences in our DFT code (111 atoms): 1,521 s on 16 vCPUs (Intel Xeon)."]}